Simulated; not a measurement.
{"title": "A matched pair for the selective deposition of HfO₂: Hf(NMe₂)₄, with SiMe₃(NMe₂) as the inhibitor, on W(110) and on bare Al₂O₃", "precursor": "Hf(NMe₂)₄ [tetrakis(dimethylamido)hafnium]", "inhibitor": "SiMe₃(NMe₂) [(dimethylamino)trimethylsilane]", "co-reactant": "H₂O [water]", "series": ["Selective deposition: Hf(NMe₂)₄ [tetrakis(dimethylamido)hafnium], after SiMe₃(NMe₂) [(dimethylamino)trimethylsilane], on two surfaces. The first is bare W(110), and the second is each member in turn"], "method": "Plane-wave PAW DFT, on periodic slabs. Learned potentials quenched any glass and proposed the poses and paths, and r²SCAN+rVV10 refined the lowest, so it gives the structures, bond lengths and charges. The other functionals' energies are single points on those structures, with hybrids only where the slab has a gap. A lower pose or path may exist, and only a few sorts of first reaction were searched. On a layer those were up to three sorts at what is left of the surface, and one attack on the inhibitor.", "known_errors": "Such calculations failed our test of whether they predict a measured selectivity. A kinetic rule, which we fixed beforehand, turned their energies into a call of growth on one surface, on the other, or with no selectivity. It was right for 22 of 50 published cases (44%), where always saying “no selectivity” is right for 25. Of the 25 selective cases it got 6 and had 3 backwards, and it called 9 of the other 25 selective. Where all the functionals agreed it was right for 19 of 38. On 24 further cases it got 11, as does that same guess. This tests the slabs, the energies and that rule together, and says nothing of any one energy's accuracy. The simpler comparisons of rates that are given here weren't tested themselves, and neither they nor the methods' agreement should be read as a forecast of whether or where a film grows. Each surface is one small, ideal patch, which is taken to stay as it is. A rate is that of the most reactive site that was found, however scarce, so a face with few such sites can seem as reactive as one with many. Steps, grain boundaries, dirt, later reactions, the precursor's decomposition in the gas and the growth of nuclei are left out, so a ratio of first steps' rates isn't a film's selectivity. This method's transition states missed our check against measurements: r²SCAN+rVV10 put 18 of 19, mostly of small molecules on silicon and metals, lower against the gas than experiments do, and was off by 0.38 eV on average (76% of their mean size, or 3.7 decades in a rate at 250 °C), and rev-vdW-DF2 by 0.30 eV (59%). A second check judged r²SCAN+rVV10's mean errors by pass marks that we fixed beforehand. Its measurements are mostly of small molecules, and its desorptions mostly of weakly bound ones, near 200 K. The 55 free-energy barriers to desorption from metals were 22% off, mostly too high, which passes, but is no better than guessing one value for all (rev-vdW-DF2 was 30% off, mostly too low, and misses). Without Au and Ag r²SCAN+rVV10's error is 32%, which would miss. The 31 on bare oxides and graphite were 18% off, which passes (rev-vdW-DF2 was 29% off, and misses). The 20 prefactors of desorption were 1.5 decades off, mostly too high, which only just passes, but is no better than guessing one value for all. The 16 free-energy barriers to a first reaction on metals were 26% off, mostly too low, which misses (rev-vdW-DF2 was 26% off, mostly too low, and misses). The 14 free-energy barriers to a layer's decomposition on metals were 51% off, mostly too high, which misses, and is no better than guessing one value for all (rev-vdW-DF2 was 50% off, and misses). The worst was four times too high, in a perfect layer that left its fragments no free site, and 3 more layers gave no value. The 10 chances that a precursor reacts at a collision were 4.2 decades off, too high in 8, which misses, and is no better than guessing one value for all (rev-vdW-DF2 was 4.0 decades off, too high in 8, and misses). About half of those references are our estimates from the dose that saturates a face, whereas the calculation is for its best site. The 12 chances that H₂ or CH₄ reacts at a collision with a metal were 1.6 decades off, too high in 12, which passes (rev-vdW-DF2 was 1.0 decades off, too high in 10, and passes). The 43 full layers' densities were 27% off, which misses. On metals the outcome was right for 42 of 43 molecules that react on heating, and 18 of 27 that leave whole, which misses. Another 5 of its slowest cases hadn't ended. No rate was checked for a precursor of Mo, Ru or Hf, on a native oxide, or for any precursor on a layer. ", "definitions": "Energies are electronic ones, in eV, with no zero-point term. A binding energy, a top and a reaction energy count from the surface and the molecule apart, and are negative where they lie lower. A reaction's top is its highest saddle, or what stands in for one, and its products may lie higher still. Its barrier is that top above the whole molecule's bound state, as it's given. No barrier was searched between that state and the gas or a path's start, so the desorption barrier is taken as the binding's size. A reaction's values are those of the site where its path was followed, and its product may lie lower at another. A table of the fastest reaction's rates takes each method's own fastest at each temperature. But on a layer each reaction's way in from the gas was followed too, and gives the top where it's the harder step. A layer's loss counts from the intact layer, with any co-reactant apart. It's that of one of the better-held molecules, so a weaker one may go sooner, and the last ones later. A method that has no value for it is given r²SCAN+rVV10's in the fates. Those and the uptakes are a freshly dosed layer's, before any co-reactant. A star marks what is bound to the surface, and ·H a molecule or ligand that has taken up a hydrogen.", "rates": {"about": "Rates are by transition-state theory, from each named method's energies on r²SCAN+rVV10's structures, with a value for each temperature. The spread is the range of the methods' logarithms. rev-vdW-DF2 and optB88-vdW are close kin, so their agreement shows little. Gases are ideal, with their translation, rigid rotation, symmetry number and spin. Calculated vibrations are r²SCAN+rVV10's harmonic ones, of the whole molecule and of the surface's light atoms that it engages. A small imaginary one counts as real, and any under 50 cm⁻¹ is raised to that. Estimated vibrations come from a rule of ours, which turns a gas's rigid motions into soft vibrations and is fitted to calculated ones, so their prefactors are only typical ones. On 919 calculated states, most of them outside that fit, it misses the free energy's thermal part by 12% on average (about 13-fold in a rate at 280 °C), and by far more with bulky ligands, so it's shifted to match a like calculated state where there is one. For a bulky precursor that is bonded or reacting on an insulator's layer, that shift instead comes from fits of ours to how tightly its structure is held, made on about 4,000 calculated states. With each face left out in turn, they miss those states' thermal part by 5% on average (about threefold in a rate at 250 °C). They're less sure in the most crowded states, and at a top that is no saddle. On a conductor's layer the same fits are used, and are less sure, since they were made on insulators. They're corrected there by half of their mean miss on the clean face, for that precursor or else for others. Every site is taken to cover 0.2 nm², to match the calculated one, to ignore its neighbours and to trap each molecule that strikes it while it's empty. Desorption follows from that by detailed balance. “At once” marks a constant over kT/h, about 10¹³ s⁻¹, where this theory fails and no spread is given. A reaction's rate is how fast an unreacted site is converted for good, if that were its only reaction. A product can fall back until its by-product leaves, or until a further step uses it up, which is assumed to take a second. Only the time that a site spends unreacted is counted, so a rate can exceed that step's. A layer's group that leaves as a molecule counts as lost only once it's in the gas. An H atom that splits off an arriving molecule on a metal is assumed not to return. The rate includes the wait for a molecule, so it can't exceed the collisions, and methods that all reach that limit may still differ on the barrier. Tunnelling, other conformers and a weakly bound molecule's free gliding are left out, so the spread isn't the whole error. These are single steps on an ideal face, and not rates of growth.", "celsius": [150, 250, 350], "pressures_Pa": {"precursor": 10, "inhibitor": 100, "co-reactant": 100}}, "surfaces": {"W(110)": {"is": "bare W(110)", "work_function_eV": {"r²SCAN+rVV10": 4.99}}, "bare Al₂O₃": {"is": "bare amorphous Al₂O₃", "note": "This is one patch of 1.1 nm² of one glass, whose sites differ from each other and from other patches'.", "slab's_band_edges_from_the_vacuum_eV": {"r²SCAN+rVV10": {"highest_filled": -7.2, "lowest_empty": -2.87}, "HSE06-D3(BJ)": {"highest_filled": -8.03, "lowest_empty": -2.64}}}}, "precursor_on_the_clean_surfaces": {"W(110)": {"cell": "1.13 nm², 64 atoms before the gas, 3×3 k-points and 510 eV", "whole_molecule": {"held_by": "3 bonds between its Hf and the face's W and 3 bonds between its N and the face's W", "shortest_distances_Å": {"its Hf to the face's W": 2.97, "its N to the face's W": 2.3}, "its_most_stretched_bond": "Hf–N, by 7%", "bader_charge_of_the_bound_molecule_e": -0.37, "binding_energy_eV": {"r²SCAN+rVV10": -4.02, "rev-vdW-DF2": -3.41, "optB88-vdW": -3.36, "spread": "0.66 eV (16%)"}, "vibrations": "calculated", "desorption": {"log10_prefactor_per_second_at_250_C": 23.8, "log10_rate_constant_per_second": {"r²SCAN+rVV10": [-23.7, -14.6, -8.5], "rev-vdW-DF2": [-16.6, -8.8, -3.6], "optB88-vdW": [-15.9, -8.3, -3.2], "spread": [7.8, 6.3, 5.3]}}}, "fastest_reaction_by_r²SCAN+rVV10_at_250_C": {"equation": "Hf(NMe₂)₄ → C₈H₂₃HfN₄* + H*, by C–H scission", "sort": "scission of one of its C–H bonds", "lengths_at_its_top_Å": {"C–H, parting": 1.48}, "bader_charge_of_the_gas's_atoms_at_its_end_e": -1.24, "barrier_eV": {"r²SCAN+rVV10": 0.4, "rev-vdW-DF2": 0.37, "optB88-vdW": 0.44, "spread": "0.07 eV (18%)"}, "top_eV": {"r²SCAN+rVV10": -3.62, "rev-vdW-DF2": -3.04, "optB88-vdW": -2.92, "spread": "0.70 eV (19%)"}, "reaction_energy_eV": {"r²SCAN+rVV10": -4.89, "rev-vdW-DF2": -4.13, "optB88-vdW": -3.96, "spread": "0.93 eV (19%)"}, "vibrations": "calculated", "log10_prefactor_per_second_at_250_C": 13.2}, "log10_rate_of_the_fastest_reaction_per_site_per_second": {"r²SCAN+rVV10": [4.1, 4.1, 4.0], "rev-vdW-DF2": [4.1, 4.1, 4.0], "optB88-vdW": [4.1, 4.1, 4.0], "spread": [0.0, 0.0, 0.0]}, "other_reactions": [{"equation": "Hf(NMe₂)₄ → Hf(NMe₂)₃* + NMe₂*", "doubts": ["Some of these results are doubtful; see the notes after them."], "r²SCAN+rVV10": {"top_eV": -3.58, "reaction_energy_eV": -4.24}, "notes_on_the_results": {"doubts": ["At 250 °C its product mostly falls back.", "One of its bonds parts where no saddle was located, so its saddle is that of another stage."]}}]}, "bare Al₂O₃": "It isn't given here."}, "inhibitor_on_the_clean_surfaces": {"W(110)": {"cell": "1.13 nm², 64 atoms before the gas, 3×3 k-points and 510 eV", "whole_molecule": {"held_by": "1 bond between its N and the face's W", "shortest_distances_Å": {"its N to the face's W": 2.41}, "its_most_stretched_bond": "Si–N, by 6%", "bader_charge_of_the_bound_molecule_e": -0.08, "binding_energy_eV": {"r²SCAN+rVV10": -1.38, "rev-vdW-DF2": -1.11, "optB88-vdW": -1.14, "spread": "0.27 eV (20%)"}, "vibrations": "calculated", "desorption": {"log10_prefactor_per_second_at_250_C": 19.1, "log10_rate_constant_per_second": {"r²SCAN+rVV10": [3.1, 6.2, 8.3], "rev-vdW-DF2": [6.4, 8.8, 10.5], "optB88-vdW": [6.1, 8.6, 10.2], "spread": [3.3, 2.6, 2.2]}}}, "fastest_reaction_by_r²SCAN+rVV10_at_250_C": {"equation": "SiMe₃(NMe₂) → C₅H₁₄NSi* + H*, by C–H scission", "doubts": ["Some of these results are doubtful; see the notes after them."], "sort": "scission of one of its C–H bonds", "lengths_at_its_top_Å": {"C–H, parting": 1.39}, "bader_charge_of_the_gas's_atoms_at_its_end_e": -1.13, "barrier_eV": {"r²SCAN+rVV10": 0.32, "rev-vdW-DF2": 0.34, "optB88-vdW": 0.43, "spread": "0.11 eV (34%)"}, "top_eV": {"r²SCAN+rVV10": -1.06, "rev-vdW-DF2": -0.76, "optB88-vdW": -0.7, "spread": "0.36 eV (34%)"}, "reaction_energy_eV": {"r²SCAN+rVV10": -2.61, "rev-vdW-DF2": -2.16, "optB88-vdW": -2.03, "spread": "0.58 eV (22%)"}, "vibrations": "calculated", "log10_prefactor_per_second_at_250_C": 12.1, "notes_on_the_results": {"doubts": ["Its reaction energy is that of a lower form of the product, to which no way was calculated."]}}, "log10_rate_of_the_fastest_reaction_per_site_per_second": {"r²SCAN+rVV10": [5.4, 5.3, 5.3], "rev-vdW-DF2": [5.4, 5.3, 4.8], "optB88-vdW": [5.4, 5.2, 4.4], "spread": [0.0, 0.1, 0.9]}, "other_reactions": [{"equation": "SiMe₃(NMe₂) → SiMe₃* + NMe₂*", "doubts": ["Some of these results are doubtful; see the notes after them."], "r²SCAN+rVV10": {"reaction_energy_eV": -2.57}, "notes_on_the_results": {"doubts": ["No path was found.", "On its path the molecule comes near its periodic image, so the values include that contact."]}}]}, "bare Al₂O₃": {"cell": "1.11 nm², 99 atoms before the gas, 1×1 k-points and 540 eV", "whole_molecule": {"held_by": "1 bond between its N and the face's Al", "shortest_distances_Å": {"its N to the face's Al": 2.01}, "its_most_stretched_bond": "Si–N, by 6%", "bader_charge_of_the_bound_molecule_e": 0.01, "binding_energy_eV": {"r²SCAN+rVV10": -1.95, "rev-vdW-DF2": -1.76, "optB88-vdW": -1.96, "HSE06-D3(BJ)": -1.98, "ωB97M-V": -1.99, "spread": "0.23 eV (12%)"}, "vibrations": "calculated", "desorption": {"log10_prefactor_per_second_at_250_C": 19.1, "log10_rate_constant_per_second": {"r²SCAN+rVV10": [-2.4, 1.8, 4.5], "rev-vdW-DF2": [-0.2, 3.5, 6.0], "optB88-vdW": [-2.6, 1.6, 4.4], "HSE06-D3(BJ)": [-2.8, 1.4, 4.3], "ωB97M-V": [-2.8, 1.4, 4.2], "spread": [2.6, 2.1, 1.8]}}}, "fastest_reaction_by_r²SCAN+rVV10_at_250_C": {"equation": "SiMe₃(NMe₂) → SiMe₃* + NMe₂*", "doubts": ["Some of these results are doubtful; see the notes after them."], "sort": "scission of its Si–NMe₂ bond", "lengths_at_its_top_Å": {"Si–N, parting": 2.09, "Si–O, forming": 1.88, "N–Al, forming": 1.88}, "bader_charge_of_the_gas's_atoms_at_its_end_e": 0.03, "barrier_eV": {"r²SCAN+rVV10": 0.42, "rev-vdW-DF2": 0.43, "optB88-vdW": 0.44, "HSE06-D3(BJ)": 0.35, "ωB97M-V": 0.44, "spread": "0.09 eV (21%)"}, "top_eV": {"r²SCAN+rVV10": -1.53, "rev-vdW-DF2": -1.33, "optB88-vdW": -1.52, "HSE06-D3(BJ)": -1.63, "ωB97M-V": -1.55, "spread": "0.30 eV (20%)"}, "reaction_energy_eV": {"r²SCAN+rVV10": -2.17, "rev-vdW-DF2": -1.97, "optB88-vdW": -2.21, "HSE06-D3(BJ)": -2.3, "ωB97M-V": -2.23, "spread": "0.33 eV (15%)"}, "vibrations": "calculated", "log10_prefactor_per_second_at_250_C": 12.1, "notes_on_the_results": {"doubts": ["By r²SCAN+rVV10 at 250 °C its product mostly falls back, so its rate rests on the assumed further step, and would be higher if that is quicker."]}}, "log10_rate_of_the_fastest_reaction_per_site_per_second": {"r²SCAN+rVV10": [4.2, 3.6, 3.7], "rev-vdW-DF2": [4.0, 3.4, 2.5], "optB88-vdW": [4.4, 3.8, 3.3], "HSE06-D3(BJ)": [5.1, 4.5, 4.1], "ωB97M-V": [4.4, 3.8, 3.8], "spread": [1.1, 1.1, 1.6]}, "other_reactions": [{"equation": "SiMe₃(NMe₂) → SiC₄H₁₂N* + CH₃*", "r²SCAN+rVV10": {"top_eV": -0.98, "reaction_energy_eV": -2.55}}]}}, "inhibitor_layers": {"W(110)": {"form": "a layer of SiC₅H₁₄N from SiMe₃(NMe₂), held by C–W and N–W bonds (SiMe₃(NMe₂) → SiC₅H₁₄N* + ½ H₂)", "molecules_in_the_cell": 3, "molecules_per_nm2": 2.0, "height_Å": 5.4, "bonds_to_the_face": {"Si–W": {"for_each_molecule": 0.3, "mean_Å": 3.18}, "C–W": {"for_each_molecule": 2.3, "mean_Å": 2.36}, "N–W": {"for_each_molecule": 1.0, "mean_Å": 2.4}}, "share_of_the_face_hidden_from_above": 0.84, "widest_opening_from_above_Å": 1.4, "widest_opening_with_one_missing_Å": 7.0, "energy_of_adding_the_first_eV": {"r²SCAN+rVV10": -1.63, "rev-vdW-DF2": -1.39, "optB88-vdW": -1.34, "spread": "0.29 eV (18%)"}, "loss_by_heat": {"equation": "C₅H₁₄NSi* → CH₂* + C₄H₁₂NSi*", "doubts": ["Only the scission of one of each molecule's Si–C bonds was searched. Its other bonds may part far sooner.", "Some of these results are doubtful; see the notes after them."], "top_eV": {"r²SCAN+rVV10": 0.15, "rev-vdW-DF2": 0.16, "optB88-vdW": 0.23, "spread": "0.08 eV (53%)"}, "reaction_energy_eV": {"r²SCAN+rVV10": -0.3, "rev-vdW-DF2": -0.24, "optB88-vdW": -0.12, "spread": "0.18 eV (60%)"}, "vibrations": "calculated and estimated", "log10_rate_of_crossing_its_top_per_molecule_per_second": {"r²SCAN+rVV10": [10.7, 11.0, 11.3], "rev-vdW-DF2": [10.5, 10.9, 11.1], "optB88-vdW": [9.7, 10.2, 10.6], "spread": [1.0, 0.8, 0.7]}, "notes_on_the_results": {"doubts": ["By r²SCAN+rVV10 at 250 °C its product mostly falls back, so its rate of crossing is an upper limit on its decomposing by this path.", "In C₅H₁₄NSi* → CH₂* + C₄H₁₂NSi* nothing was followed to the gas. Its products lie where the path ended, which may be far above their lowest places. So the molecule may decompose nearly as fast as it crosses that top."]}}, "loss_by_H₂O": {"equation": "C₅H₁₄NSi* + H₂O → SiMe₃(NMe₂) + OH*", "doubts": ["Some of these results are doubtful; see the notes after them."], "top_eV": {"r²SCAN+rVV10": 0.29, "rev-vdW-DF2": 0.3, "optB88-vdW": 0.22, "spread": "0.08 eV (28%)"}, "reaction_energy_with_the_by_product_in_the_gas_eV": {"r²SCAN+rVV10": 0.43, "rev-vdW-DF2": 0.32, "optB88-vdW": 0.3, "spread": "0.13 eV (30%)"}, "the_same_with_the_product_settled_to_a_lower_form_which_the_rates_do_not_use_eV": {"r²SCAN+rVV10": 0.1, "rev-vdW-DF2": 0.02, "optB88-vdW": 0.02, "spread": "0.08 eV (80%)"}, "vibrations": "calculated", "log10_rate_per_molecule_per_second": {"r²SCAN+rVV10": [-1.4, -0.8, -0.4], "rev-vdW-DF2": [-1.6, -1.0, -0.5], "optB88-vdW": [-0.6, -0.1, 0.2], "spread": [1.0, 0.9, 0.7]}, "notes_on_the_results": {"doubts": ["The layer is crowded, in that its weakest molecule gains 0.3 eV less than a lone one in r²SCAN+rVV10. Any one molecule's loss can relieve that, so a fast loss may only thin the layer."]}}}, "bare Al₂O₃": {"form": "a layer of SiC₄H₁₂N and CH₃ from SiMe₃(NMe₂), held by Si–O and N–Al bonds (SiMe₃(NMe₂) → SiC₄H₁₂N* + CH₃*)", "doubts": ["Some of these results are doubtful; see the notes after them."], "molecules_in_the_cell": 1, "molecules_per_nm2": 0.9, "height_Å": 4.0, "bonds_to_the_face_of_its_largest_fragment": {"Si–O": {"for_each_molecule": 1.0, "mean_Å": 1.66}, "Si–Al": {"for_each_molecule": 1.0, "mean_Å": 2.61}, "N–Al": {"for_each_molecule": 1.0, "mean_Å": 2.02}}, "share_of_the_face_hidden_from_above": 0.5, "widest_opening_from_above_Å": 5.5, "energy_of_adding_the_first_eV": {"r²SCAN+rVV10": -2.62, "rev-vdW-DF2": -2.39, "optB88-vdW": -2.61, "HSE06-D3(BJ)": -2.73, "ωB97M-V": -2.67, "spread": "0.34 eV (13%)"}, "notes_on_the_results": {"doubts": ["The layer that we call full hides 50% of the face, not counting the face's own groups, and has an opening 5.5 Å wide. One more molecule can be added, and only our criterion on its energy stops the layer there."]}}}, "precursor_on_a_full_layer": {"bare Al₂O₃": {"cell": "1.11 nm², with 121 atoms in the slab and its layer, 1×1 k-points and a cutoff of 540 eV", "whole_molecule": {"held_by": "no bond or hydrogen bond, going by distances", "shortest_distances_Å": {"its H to the face's Al": 2.97}, "height_of_its_Hf_above_the_undisturbed_layer's_highest_heavy_atom_Å": 0.9, "bader_charge_of_the_bound_molecule_e": -0.01, "binding_energy_eV": {"r²SCAN+rVV10": -1.09, "rev-vdW-DF2": -0.97, "optB88-vdW": -1.41, "HSE06-D3(BJ)": -1.3, "ωB97M-V": -1.24, "spread": "0.44 eV (40%)"}, "vibrations": "estimated", "desorption": {"log10_prefactor_per_second_at_250_C": 19.1, "log10_rate_constant_per_second": {"r²SCAN+rVV10": [7.4, 9.6, 11.1], "rev-vdW-DF2": [8.9, 10.9, 12.2], "optB88-vdW": [3.6, 6.6, 8.6], "HSE06-D3(BJ)": [4.9, 7.7, 9.5], "ωB97M-V": [5.6, 8.2, 9.9], "spread": [5.3, 4.3, 3.6]}}}, "fastest_reaction_by_r²SCAN+rVV10_at_250_C": {"equation": "[C₄H₁₂NSi]* + Hf(NMe₂)₄ → NMe₂* + [C₄H₁₂NSi]Hf(NMe₂)₃*, where the inhibitor's group is in square brackets", "doubts": ["Some of these results are doubtful; see the notes after them."], "sort": "an attack at the N that anchors the inhibitor, with a ligand going to the face's Al", "lengths_at_its_top_Å": {"Hf–N, parting": 2.1, "Hf–N, forming": 4.3, "N–Al, forming": 3.15}, "barrier_eV": {"r²SCAN+rVV10": 1.12, "rev-vdW-DF2": 1.15, "optB88-vdW": 1.16, "HSE06-D3(BJ)": 1.22, "ωB97M-V": 1.1, "spread": "0.12 eV (11%)"}, "vibrations": "calculated and estimated", "log10_prefactor_per_second_at_250_C": 10.7, "notes_on_the_results": {"doubts": ["By r²SCAN+rVV10 at 250 °C its product mostly falls back, so its rate rests on the assumed further step, and would be higher if that is quicker.", "Its saddle wasn't followed down to the reactants and the products."]}}, "log10_rate_of_the_fastest_reaction_per_site_per_second": {"r²SCAN+rVV10": [-8.7, -10.8, -12.2], "rev-vdW-DF2": [-12.5, -13.9, -14.8], "optB88-vdW": [-7.3, -9.2, -10.8], "HSE06-D3(BJ)": [-8.6, -10.7, -12.1], "ωB97M-V": [-4.7, -7.5, -9.4], "spread": [7.8, 6.4, 5.4]}, "other_reactions": [{"equation": "Hf(NMe₂)₄ → Hf(NMe₂)₃* + NMe₂*", "doubts": ["Some of these results are doubtful; see the notes after them."], "notes_on_the_results": {"doubts": ["At 250 °C its product mostly falls back.", "Its saddle wasn't followed down to the reactants and the products.", "Other bonds changed too, or an inhibitor was pushed up, and the energies include that."]}}]}}, "precursor_on_a_layer_with_one_molecule_missing": {"W(110)": {"note": "These take the layer as given, though r²SCAN+rVV10 doesn't show it to stay at 150 or 250 or 350 °C.", "cell": "1.48 nm², with 126 atoms in the slab and its layer, 2×2 k-points and a cutoff of 510 eV", "not_searched": ["No further reaction was searched, since in the learned potential the precursor reacts freely with the face itself."], "whole_molecule": {"held_by": "bonding of its Hf to the face's W and bonding of its N to the face's W", "shortest_distances_Å": {"its Hf to the face's W": 2.97}, "height_of_its_Hf_above_the_undisturbed_layer's_highest_heavy_atom_Å": -2.2, "bader_charge_of_the_bound_molecule_e": -0.47, "binding_energy_eV": {"r²SCAN+rVV10": -2.35, "rev-vdW-DF2": -1.78, "optB88-vdW": -1.86, "spread": "0.57 eV (24%)"}, "vibrations": "estimated", "desorption": {"log10_prefactor_per_second_at_250_C": 25.2, "log10_rate_constant_per_second": {"r²SCAN+rVV10": [-2.1, 3.1, 6.6], "rev-vdW-DF2": [4.7, 8.7, 11.3], "optB88-vdW": [3.8, 7.9, 10.7], "spread": [6.8, 5.6, 4.7]}}}, "fastest_reaction_by_r²SCAN+rVV10_at_250_C": {"equation": "Hf(NMe₂)₄ → C₈H₂₃HfN₄* + H*, by C–H scission", "doubts": ["Some of these results are doubtful; see the notes after them."], "sort": "scission of one of its C–H bonds", "lengths_at_its_top_Å": {"C–H, parting": 1.37}, "barrier_eV": {"r²SCAN+rVV10": 0.35, "rev-vdW-DF2": 0.31, "optB88-vdW": 0.34, "spread": "0.04 eV (11%)"}, "top_eV": {"r²SCAN+rVV10": -2.0, "rev-vdW-DF2": -1.47, "optB88-vdW": -1.52, "spread": "0.53 eV (26%)"}, "vibrations": "estimated", "log10_prefactor_per_second_at_250_C": 13.7, "notes_on_the_results": {"doubts": ["Its saddle wasn't followed down to the reactants and the products."]}}, "log10_rate_of_the_fastest_reaction_per_site_per_second": {"r²SCAN+rVV10": [4.1, 4.1, 4.0], "rev-vdW-DF2": [4.1, 4.1, 3.8], "optB88-vdW": [4.1, 4.1, 4.0], "spread": [0.0, 0.0, 0.2]}}, "bare Al₂O₃": "The cell holds one molecule, so this is the clean surface."}, "comparison": {"about": "These are calculated steps on ideal slabs, and no forecast of whether or where a film grows, even where the methods agree. A rule that we built on such steps called 22 of 50 published cases of selective deposition rightly (44%), where always saying “no selectivity” gets 25. What follows comes from the same states as the rates above. The precursor's uptake is how often an empty site gains it for at least a second. Where the bound molecule stays that long, every collision is assumed to count, less any that a calculated saddle before that state turns back. Otherwise it's the collisions times the chance of its likeliest reaction that leaves its central atom there. It has a range where a product can fall back or carry that atom off, or where the whole molecule, if it ignored its neighbours, would fill most sites but leaves within a second, as the further step that uses that state up takes a second or no time. Where r²SCAN+rVV10 has a by-product leave within that second, its calculated exit is the further step, and gives no range. By our own criterion the inhibitor stays where a lone molecule takes the layer's form within 100 s at 100 Pa, and then can't return to the gas within a second. A form that loses an H to a metal, or an acidic one to a bare metallic nitride's N or a metal's adsorbed O (whose hop to the metal is assumed), stays instead unless it's over 0.2 eV uphill in free energy, with that H adsorbed or gone as H₂ at 0.1 Pa, and always where we lack the H's energy. The layer is then taken to be complete, unless heat removes one of its molecules, or takes one over the top of a scission on a metal (other than a β hydrogen's), within a second, which may only thin it, and the precursor then has no rate. Nor has it where a form that wouldn't last crosses such a top, or loses one of two fragments other than H, sooner than it returns to the gas. Otherwise, where no form stays the surface is taken to be clean, though a few molecules may still break there, and where only another form does, whose layer wasn't calculated, the precursor has no rate. A layer is full by our own cut-off on what a further molecule gains, and a missing molecule's site is as it was before the inhibitor came. Further bonds, cross-links and reactions of a molecule's leftover ligands are left out, and only a few sorts of loss were searched. A form that has given off a by-product is assumed not to return, though on a hydroxylated oxide it might, by taking a neighbouring OH's proton.", "the_inhibitor's_fate": {"W(110)": {"note": "These leave out a possible way of decomposing, which wasn't searched.", "r²SCAN+rVV10": ["thins or decomposes", "thins or decomposes", "thins or decomposes"], "rev-vdW-DF2": ["thins or decomposes", "thins or decomposes", "thins or decomposes"], "optB88-vdW": ["thins or decomposes", "thins or decomposes", "thins or decomposes"]}, "bare Al₂O₃": {"note": "These leave out its decomposition, which has no calculated rate.", "r²SCAN+rVV10": ["stays", "stays", "stays"], "rev-vdW-DF2": ["stays", "stays", "has no known fate (its layer's energies and a lone molecule's disagree)"], "optB88-vdW": ["stays", "stays", "stays"], "HSE06-D3(BJ)": ["stays", "stays", "stays"], "ωB97M-V": ["stays", "stays", "stays"]}}, "at_250_C": {"the inhibitor": "By r²SCAN+rVV10, on W(110) the inhibitor thins or decomposes, and on bare Al₂O₃ it stays. On W(110) heat breaks up a better-held molecule of the layer in very roughly 10^-11 s (C₅H₁₄NSi* → CH₂* + C₄H₁₂NSi*, -0.3 eV), though its fragments may rejoin. What that leaves can differ from the calculated gap. On W(110) H₂O removes a better-held molecule of the layer in about 10^1 s (C₅H₁₄NSi* + H₂O → SiMe₃(NMe₂) + OH*, +0.4 eV), which may only thin it, as it's crowded. What that leaves can differ from the calculated gap. On bare Al₂O₃ the layer that we call full hides only 50% of the face, not counting any groups of the face's own. On bare Al₂O₃ no rate is given for the layer's loss by heat or H₂O."}}, "run_times": {"about": "Measured hours of all the calculations that this pair draws on, most of which other records share. A card is a GPU.", "programs": ["dft", "dft", "PET-MAD-S 1.6.0", "simple-dftd3 1.7"], "r²SCAN+rVV10": {"core_hours": 1435.77}, "rev-vdW-DF2": {"core_hours": 110.85}, "optB88-vdW": {"core_hours": 108.2}, "HSE06-D3(BJ)": {"core_hours": 34.15, "card_hours": 0.02}, "ωB97M-V": {"core_hours": 86.72, "card_hours": 0.03}, "searches, and other runs": {"core_hours": 383.97, "card_hours": 0.18}}}